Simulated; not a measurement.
{"formula": "La2BiO2", "space_group": "I4/mmm", "property": "core-level shift in X-ray photoemission", "of": {"line": "Bi 4f", "reference": "bismuth, in space group 166"}, "method": {"name": "r²SCAN without spin–orbit coupling, with a core electron lifted to the Fermi level on one atom in a supercell of 45 atoms, and the valence electrons relaxed (ΔSCF). Our own script subtracts the reference crystal's result", "program": "VASP 6.6.1", "known_error": "In our tests on 43 lines of metals it missed the measured shifts by 0.3 eV on average, and Pd's and Pt's in intermetallics were about 0.6 too high."}, "notes": ["A positive shift is a higher binding energy than the reference's. The initial-state part is from the level's depth in the ground state, and the screening part is positive where the hole is screened less well than in the reference. Satellites, vibrations and surfaces are left out.", "The level's depth is from the crystal's own cell, and the screening part from two runs of the supercell with the same settings, with the hole and without. There the hole's atom is a species of its own, and the others may have softer PAW files.", "The reference was calculated at its measured structure."], "caution": "Some of these results are doubtful; see the notes after them.", "structure": {"cell": {"a": 4.077, "c": 14.239}, "sites": [["La", "4e", 0, 0, 0.3353], ["Bi", "2a", 0, 0, 0], ["O", "4d", 0, 0.5, 0.25]], "relaxed_in": "r²SCAN", "starting_structure": "a calculated one from the Materials Project"}, "values": {"binding_energy_from_the_fermi_level_eV": 155.73, "binding_energy_shift_eV": -1.27, "initial_state_part_eV": -0.83, "screening_part_eV": -0.44, "counted_from": "the Fermi level", "reference_counted_from": "the Fermi level"}, "ground_state": {"method": "r²SCAN", "program": "our DFT code", "energy_above_hull_meV_per_atom": 0, "magnetic_order": "none"}, "notes_on_the_results": {"notes": ["In the supercell of the reference, bismuth, the hole raises the Fermi level by 0.3 eV, so these energies may all be too low by up to that much."]}, "run_times": {"this_property": ["VASP, r²SCAN ground state with its core levels, 2 runs: 46 s (5 atoms, 800 k-points) and 60 s (2 atoms, 15×15×15 k-mesh) on 16 vCPUs (AMD EPYC).", "VASP, r²SCAN ΔSCF core-level binding energy from a ground state and a core-hole run, 2 runs (3×3×3 k-mesh): 3.5 min (32 atoms) and 12 min (45 atoms) on 16 vCPUs (AMD EPYC).", "Together these used 4.6 vCPU-hours.", "Its runs, timed or not, include those on its reference."]}}